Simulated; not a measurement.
{"formula": "NiSi", "space_group": "Pnma", "property": "relaxed structure and ground state", "method": {"name": "r²SCAN+D4", "program": "dft", "in_general": "The crystal is relaxed with density functional theory in a plane-wave PAW code, using r²SCAN+D4, with spin. That is r²SCAN, a meta-GGA functional, with the D4 correction for dispersion forces. DFT starts from a learned potential's guess (PET-MAD or PET-OMat) where that lies near the starting structure, and from the starting structure too where the guess goes far. A few collinear magnetic orders are tried wherever a moment survives, and the relaxation keeps the starting symmetry unless such an order lowers it. All this is at 0 K, for perfectly ordered crystals, without zero-point energy, spin–orbit coupling or a Hubbard U. D4 adds an attraction between pairs of atoms, whose strength goes by their elements, their numbers of neighbours and their estimated charges, and a term for triples. For many elements the pairs' strength can change abruptly with the number of neighbours, which put steps of up to 40 meV per atom in the energies of their measured crystals as we scaled the cells. Such steps turned up with Be, Na, Mg, K, Ca, Cr, Mn, Fe, Co, Ni, Rb, Sr, Tc, Ru, Pd, In, Sn, Cs, Ba, Eu, Re, Os, Tl and Pb, though seldom with some of them. Smaller ones, of up to about 7 meV per atom, also turned up with some of the other elements, most often Mo and W."}, "notes": ["The dispersion term of r²SCAN+D4 can change abruptly with an atom's number of neighbours. As we scaled measured crystals' cells, this put steps of up to 12 meV per atom in the energies of some with Ni. We didn't check this crystal or its elements' references for such a step. One could make its cell and energy wrong."], "values": {"volume_Å3_per_atom": 11.77, "density_g_per_cm3": 6.12, "formation_energy_eV_per_atom": -0.504, "band_gap_eV": 0.0, "magnetic_order": "none"}, "structure": {"cell": {"a": 5.088, "b": 3.344, "c": 5.534}, "sites": [["Ni", "4c", 0.0083, 0.25, 0.1883], ["Si", "4c", 0.1782, 0.25, 0.5845]], "relaxed_in": "r²SCAN+D4", "starting_structure": "a measured one from the Crystallography Open Database", "before_relaxation": {"space_group": "Pnma", "cell": {"a": 5.173, "b": 3.338, "c": 5.605}, "sites": [["Ni", "4c", 0.0078, 0.25, 0.1875], ["Si", "4c", 0.1787, 0.25, 0.5825]]}}, "measured": ["Measured at an unlisted temperature: a = 5.173 Å, b = 3.338 Å and c = 5.605 Å (Lord et al., Journal of Applied Crystallography, 2015; COD 2300558). The relaxed volume is 2.7% smaller. In the measured cell, the relaxed fractional coordinates put every atom within 0.02 Å of its measured place."], "notes_on_the_results": {"notes": ["Relaxed NiSi: space group Pnma, 8 atoms in the primitive cell, 11.77 Å³ per atom, 6.12 g/cm³", "Neighbours: Ni has 6 Si at 2.26 to 2.38 Å and 4 Ni (2 at 2.63 and 2 at 2.67 Å). Si has 6 Ni at 2.26 to 2.38 Å and 2 Si at 2.64 Å.", "Formation energy: −0.504 eV per atom, from ferromagnetic fcc Ni (space group Fm-3m) and Si (space group Fd-3m).", "Magnetism: no moments. No lower state came from starting with parallel spins.", "Band gap (r²SCAN+D4): none, so it is a metal. Its electrons could fill whole bands, but these overlap the next by at least 1.92 eV. The density of states at the Fermi level, averaged over about 0.1 eV, is 0.24 per eV per atom."]}, "run_times": {"this_calculation": ["r²SCAN+D4 single point, 5 runs (8 atoms): from 8 s (350 k-points, light settings) to 48 s (350 k-points, spin-polarised, light settings) on 4 vCPUs (Intel Xeon), summing to 2.3 min.", "r²SCAN+D4 relaxation (8 atoms, 400 k-points, 11 steps): 47 s on 16 vCPUs (AMD EPYC).", "r²SCAN+D4 single point with band energies (8 atoms, 480 k-points, bands at 390 k-points): 18 s on 16 vCPUs (Intel Xeon).", "Together these used 26 vCPU-minutes."]}}